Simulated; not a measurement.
{"step": "CCHCHC(C)C* → CCHCHCC* + C*", "covered_by": "O*, 4 in the cell, or 3.7 a nm²", "face": "Ir(211)", "about": "Part of a network of reactions for the thermal atomic layer deposition of Ir on itself. The slab was cut from the crystal at rev-vdW-DF2's lattice (a = 3.859 Å), and is 8.5 Å thick, with its lowest 50% of atoms held. It has (111) terraces three atoms wide, between (100) steps. In rev-vdW-DF2's tests of this slab with Cl, CO and an adatom, a finer k-mesh than the energies' moved an energy of adsorption by up to 0.008 eV (0.4%), a wider cell (where the site was the same) by 0.009 eV (0.5%), and more held layers by 0.02 eV (1.2%), where the percentages are of those energies' mean size.", "method": "Plane-wave PAW DFT in our DFT code. rev-vdW-DF2 made the structures and vibrations, from starts that learned potentials proposed, and r²SCAN+rVV10, optB88-vdW and RPBE are single points on those structures. optB88-vdW is close kin to rev-vdW-DF2, so their agreement shows little. RPBE has no dispersion, so it binds large fragments too weakly, to the slab and to each other. A star marks what is adsorbed. Energies are electronic, with no zero-point energy unless they say so. PET-MAD ran with D3 dispersion. The slab is Ir72, with its lowest 36 atoms held, in a cell of 1.09 nm² by 25 Å, with a dipole correction. Its k-mesh is 2×2 shifted for structures and 3×3 shifted for energies, which are extrapolated from a Gaussian smearing of 0.2 eV. Each energy had a search for lower electronic states. rev-vdW-DF2's also tested for a magnet, and the other methods have spin only where it found one. In a bond or a structure the slab's atoms are marked (s) and the layer's (l), and z is from the slab's highest atom under the layer alone. Atoms count as bonded within 1.22 times the sum of their covalent radii plus 0.1 Å, and hollows of different stacking aren't told apart. Wavenumbers are with the slab held still, so by the reduced mass the stretch of a bond to one of its atoms is too low, by up to about half where that atom is much the lighter. The layer is held still too, so the stretch of a heavy atom's bond to one of its light atoms can be several times too low. The layer's copies are spectators, and whatever the equation names is added to them. Every structure has that same count, which stay whole on the slab but are arranged anew, and its energy is taken against the layer alone, as its own search arranged it, which needn't be the lowest way. What is added can squeeze the spectators into the rest of a small cell, which can cost more than on a wide face at this coverage. Only a metal atom that is added, bare or in a complex, may bond to spectators, and not if one of its ligands is their like. Any other bond to one counts as another species, and so as another step. Whether such a layer would form, or last at a process's temperature, isn't tested here. Each reactant and product is at its lowest found, in a cell of its own with the whole layer.", "the_layer_alone_in_rev-vdW-DF2": {"copies_by_their_bonds": {"O to 2 Ir": 4}}, "search": "The learned potential PET-MAD began 18 scans and 40 guesses with the bonds half made, tried tops in 80 further arrangements of the spectators, and refined the lowest. DFT tried 3 of its lowest paths, and a lower one may exist. Moves between sites, of the spectators too, are taken to be faster than the step.", "known_errors": ["Against 15 barriers of small molecules on Ru, Rh, Ir and NiAl, derived from measurements (three are those of functionals that match molecular beams, one of them RPBE), the mean absolute error was 0.41 eV (46% of the mean size) in rev-vdW-DF2, 0.50 (55%) in r²SCAN+rVV10, 0.35 (39%) in optB88-vdW and 0.16 (18%) in RPBE. On average rev-vdW-DF2 put the 7 from the gas 0.56 eV (77%) too low, the 5 splittings on the surface 0.29 eV (31%) too low and the 3 recombinations 0.28 eV (22%) too high. In rev-vdW-DF2, 29 differences between them of over 0.2 eV (0.87 on average) were 58% off, and 86% had the right sign. So rev-vdW-DF2 missed our pass mark (0.2 eV and 25%, with differences under 50% off and 85% right in sign). RPBE met it. Trends between faces are barely tested. No measured case had a halogen, a precursor or a large ligand, or was on Mo or a silicide.", "That check is of clean faces. Among spectators only two values were checked, water's binding among O on Ru and CO's barrier to burning among O on Rh (with 0.44 of a layer, against the measured 0.5), and the mean absolute error was 0.18 eV (20% of the mean size) in rev-vdW-DF2, 0.33 (37%) in r²SCAN+rVV10, 0.18 (21%) in optB88-vdW and 0.27 (30%) in RPBE. These are too few for a pass.", "A lower arrangement may exist. A fragment that is no step's reactant has seldom had such a start.", "Of 161 random states and tops on covered faces, a search twice as long from another seed found one lower by over 0.1 eV for 29 (18%), by 1.12 eV at most, and only a higher one for 25. It found one for 1 of the 2 that had none.", "In 14 random cases with no spin in the narrower cells, VASP's r²SCAN+rVV10 gave the saddles' heights over their two ends within 0.008 eV of this program's on average (1.0% of their mean size), and 0.04 eV at worst."], "outcome": "The top is a saddle that was converged on DFT's forces, with a negative curvature along its mode. DFT relaxations from its two sides gave the structures before and after it. Those could stop at 0.05 eV/Å, so either may be a shelf and no true minimum.", "top_above_the_reactants_eV": {"covered": {"rev-vdW-DF2": 1.4, "r²SCAN+rVV10": 1.43, "optB88-vdW": 1.46, "RPBE": 1.42, "range": "0.06 eV, 4% of their mean size (0.06 eV without RPBE)"}, "clean": {"rev-vdW-DF2": 1.57, "r²SCAN+rVV10": 1.54, "optB88-vdW": 1.52, "RPBE": 1.5}}, "top_above_the_products_eV": {"covered": {"rev-vdW-DF2": 1.54, "r²SCAN+rVV10": 1.54, "optB88-vdW": 1.45, "RPBE": 1.71, "range": "0.26 eV, 17% of their mean size (0.09 eV without RPBE)"}, "clean": {"rev-vdW-DF2": 1.7, "r²SCAN+rVV10": 1.86, "optB88-vdW": 1.5, "RPBE": 1.52}}, "reaction_energy_eV": {"covered": {"rev-vdW-DF2": -0.14, "r²SCAN+rVV10": -0.11, "optB88-vdW": 0.01, "RPBE": -0.29, "range": "0.30 eV, 218% of their mean size (0.15 eV without RPBE)", "signs": "too near zero to tell"}, "clean": {"rev-vdW-DF2": -0.13, "r²SCAN+rVV10": -0.33, "optB88-vdW": 0.01, "RPBE": -0.02}}, "rise_of_the_top_from_the_clean_face_eV": {"rev-vdW-DF2": 1.37, "r²SCAN+rVV10": 1.52, "optB88-vdW": 1.48, "RPBE": 1.65, "range": "0.28 eV, 19% of their mean size (0.15 eV without RPBE)", "signs": "agree"}, "rates": {"about": "By transition-state theory, at kT/h over the highest in free energy of the top and the two sides, with no tunnelling, diffusion or count of equivalent paths. Where two fragments meet, a constant is per site, and is to be multiplied by both coverages. The adsorbate's atoms vibrate harmonically on a rigid slab, with imaginary modes and those under 50 cm⁻¹ raised to that, which understates the entropy of what is loosely bound. They leave out the layer's own vibrations and the entropy of its arrangements.", "°C": [200, 300, 400], "forward": {"rev-vdW-DF2_zero_point_change_to_the_top_eV": -0.1, "rev-vdW-DF2_prefactor_over_the_top_at_300_°C_per_s": "1.4e+13", "log10_rate_constant_per_s": {"rev-vdW-DF2": [-0.8, 1.7, 3.5], "r²SCAN+rVV10": [-1.1, 1.5, 3.3], "optB88-vdW": [-1.5, 1.2, 3.0], "RPBE": [-1.0, 1.5, 3.3], "range": [0.7, 0.5, 0.5], "range_without_RPBE": [0.7, 0.5, 0.5]}}, "backward": {"rev-vdW-DF2_zero_point_change_to_the_top_eV": -0.03, "rev-vdW-DF2_prefactor_over_the_top_at_300_°C_per_s": "6.4e+12", "log10_rate_constant_per_s": {"rev-vdW-DF2": [-3.3, -0.5, 1.5], "r²SCAN+rVV10": [-3.3, -0.5, 1.5], "optB88-vdW": [-2.4, 0.3, 2.2], "RPBE": [-5.2, -2.0, 0.2], "range": [2.8, 2.3, 2.0], "range_without_RPBE": [0.9, 0.8, 0.7]}}}, "in_rev-vdW-DF2": {"apart": {"CCHCHC(C)C*": "C to 3 Ir (×2); C to 2 Ir", "C*": "C to 5 Ir", "CCHCHCC*": "C to 4 Ir; C to 1 Ir; C to 3 Ir"}, "along_the_path": {"before": {"eV_against_the_top_on_the_structures_mesh": -1.34, "parting_C6–C7_Å": 1.51, "bonded": "C to 3 Ir (×2); C to 1 Ir; C to 4 Ir"}, "top": {"eV_against_the_top_on_the_structures_mesh": 0.0, "parting_C6–C7_Å": 2.38, "bonded": "C to 3 Ir (×2); C to 1 Ir; C to 4 Ir"}, "after": {"eV_against_the_top_on_the_structures_mesh": -0.31, "parting_C6–C7_Å": 3.17, "bonded": "C to 3 Ir (×2); C to 1 Ir; C to 5 Ir"}}, "at_the_top": {"bonds_to_the_slab_Å": {"C1–Ir(s)": [1.95, 2.06, 2.13], "C6–Ir(s)": [2.13], "C7–Ir(s)": [1.98, 1.98, 2.03, 2.29], "C8–Ir(s)": [1.98, 2.01, 2.19]}, "own_bonds_Å": {"C1–C2": 1.43, "C2–H3": 1.09, "C2–C4": 1.37, "C4–H5": 1.09, "C4–C6": 1.41, "C6–C8": 1.37}, "bader_charge_e": -1.0, "bader_charges_e": {"C1": -0.38, "C2": 0.03, "H3": 0.09, "C4": 0.06, "H5": 0.09, "C6": -0.15, "C7": -0.46, "C8": -0.28}, "work_function_eV": {"the_layer_alone": 6.24, "with_it": 5.42}, "wavenumbers_cm-1": "258i 152 230 292 324 370 392 431 477 503 557 569 594 708 761 887 955 1087 1140 1316 1419 1481 3076 3094", "to_the_nearest_spectators_Å": ["C1–O(l) 3.09", "C8–O(l) 3.25", "C7–O(l) 3.31"], "structure_Å": "C1 0.00 0.00 1.03; C2 -0.31 -0.53 2.33; H3 -0.03 0.02 3.23; C4 -0.82 -1.80 2.35; H5 -1.00 -2.38 3.26; C6 -0.99 -2.38 1.07; C7 -2.81 -3.42 -0.04; C8 -0.28 -3.11 0.16; Ir(s) -0.73 -1.12 -0.63; Ir(s) -0.45 1.53 -0.09; Ir(s) 1.77 -0.24 0.00; Ir(s) -3.19 -2.00 -1.43; Ir(s) -1.12 -3.82 -1.52; Ir(s) -2.63 -5.39 0.07; Ir(s) -4.76 -3.73 0.04; Ir(s) 1.43 -2.97 -0.83; O(l) 2.95 -0.84 1.37; O(l) -1.12 -6.08 1.18; O(l) -5.72 -2.88 1.46"}}, "run_times": ["a search for a fragment's layers with the learned potential PET-MAD (94 atoms): 4,144 s on 16 vCPUs (AMD EPYC).", "anneals by molecular dynamics, and relaxations with a learned potential, and not DFT (76 atoms): 67 s on one shared H100.", "relaxations with a learned potential, and not DFT (76 atoms): 1 s on one shared H100.", "rev-vdW-DF2 relaxation of a slab in our DFT code, 5 runs (76 atoms): 75 to 143 s each on 16 vCPUs (AMD EPYC, Intel Xeon).", "rev-vdW-DF2 single point on a slab in our DFT code, with a search for lower electronic states, 3 runs (76 to 84 atoms): 44 to 668 s each on 16 vCPUs (AMD EPYC, Intel Xeon).", "a search for a fragment's poses with the learned potential PET-MAD (80 atoms): 470 s on 16 vCPUs (AMD EPYC).", "a search for a step's saddles with the learned potential PET-MAD, 2 runs (80 to 84 atoms): 453 to 1,616 s each on 16 vCPUs (AMD EPYC, Intel Xeon).", "a search for a fragment's poses among spectators with the learned potential PET-MAD (84 atoms): 365 s on 16 vCPUs (Intel Xeon).", "rev-vdW-DF2 search for a saddle and its ends in our DFT code, with the learned potential PET-MAD choosing the steps (84 atoms): 589 s on 16 vCPUs (AMD EPYC).", "r²SCAN+rVV10 single point on a slab in our DFT code, with a search for lower electronic states, 2 runs (76 to 84 atoms): 210 to 1,135 s each on 16 vCPUs (AMD EPYC, Intel Xeon).", "optB88-vdW single point on a slab in our DFT code, with a search for lower electronic states, 2 runs (76 to 84 atoms): 52 to 99 s each on 16 vCPUs (AMD EPYC, Intel Xeon).", "RPBE single point on a slab in our DFT code, with a search for lower electronic states, 2 runs (76 to 84 atoms): 50 to 68 s each on 16 vCPUs (AMD EPYC).", "rev-vdW-DF2 force constants of an adsorbate by finite differences in our DFT code, 2 runs (84 atoms): 608 to 768 s each on 16 vCPUs (Intel Xeon)."]}